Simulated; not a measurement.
{"material": "amorphous In₅₄Sn₄₆ oxide", "nominal_atomic_percent": {"In": 19.78, "O": 63.37, "Sn": 16.85}, "how_its_cells_were_made": "The learned potential PET-MAD-S 1.6 cooled 6 melts of about 101 atoms (starting temperature 3500 to 4000 K) at 77 to 250 K/ps, with its pressure corrected to DFT's, to 45% of their starting temperature, and then to 300 K in a few ps. VASP, in r²SCAN+rVV10 without spin, then relaxed each glass's atoms and volume at 0 K. Springs kept the hot anions from pairing. So fast a quench leaves more disorder than a real glass has, and the composition may really crystallise or unmix.", "cell": "Number 5 of 6. One cell's values scatter about the glass's.", "atoms_in_the_cell": {"In": 20, "O": 64, "Sn": 17}, "structure": {"method": "A learned potential's quench, last relaxed in r²SCAN+rVV10 by our DFT code.", "cubic_cell_side_angstrom": 10.944, "positions_angstrom": {"In": [[2.71, 4.01, 4.31], [1.33, 1.2, 4.58], [7.1, 4.55, 8.17], [10.62, 9.35, 3.63], [6.37, 3.35, 4.66], [10.22, 10.38, 10.3], [5.17, 7.07, 10.45], [7.06, 2.04, 1.39], [7.66, 9.51, 1.43], [9.33, 1.62, 3.88], [10.93, 7.41, 0.57], [10.61, 5.32, 3.2], [2.22, 9.4, 8.61], [2.29, 10.15, 0.79], [3.87, 1.33, 6.42], [1.57, 1.83, 9.36], [8.36, 7.52, 8.95], [10.94, 4.9, 9.19], [3.35, 4.55, 8.2], [3.85, 9.2, 5.26]], "O": [[5.25, 2.58, 0.32], [10.22, 3.43, 2.38], [0.79, 0.66, 0.27], [9.25, 3.88, 8.38], [5.65, 9.88, 4.2], [1.17, 5.24, 4.64], [6.46, 7.76, 1.31], [10.58, 2.51, 5.33], [8.35, 0.64, 5.47], [6.88, 2.5, 8.86], [3.62, 9.37, 2.31], [3.7, 10.25, 7.15], [3.64, 4.63, 2.26], [8.65, 0.8, 0.14], [5.05, 2.13, 3.14], [5.97, 0.13, 8.9], [3.58, 7.11, 0.98], [6.58, 8.39, 9.42], [0.92, 8.42, 7.19], [6.91, 5.8, 9.97], [9.36, 8.88, 0.53], [5.14, 8.0, 6.42], [3.86, 2.44, 8.3], [2.17, 8.1, 4.65], [0.22, 10.49, 5.32], [8.96, 8.83, 6.02], [2.36, 2.51, 5.79], [3.28, 0.18, 4.52], [9.53, 9.21, 8.7], [2.9, 6.05, 6.65], [8.02, 6.36, 7.25], [10.79, 5.61, 7.07], [8.12, 3.47, 0.23], [8.68, 10.17, 3.23], [9.43, 6.33, 1.83], [7.78, 3.32, 6.36], [2.19, 3.22, 0.37], [1.48, 3.67, 8.39], [6.26, 0.08, 1.58], [7.55, 7.92, 4.0], [9.18, 5.04, 4.76], [0.98, 8.79, 2.12], [1.99, 2.56, 2.95], [9.07, 0.96, 8.14], [1.1, 9.02, 10.39], [4.54, 4.25, 5.11], [3.11, 0.34, 9.83], [1.35, 6.17, 2.06], [7.67, 2.55, 3.26], [6.74, 10.13, 6.79], [4.0, 5.24, 10.07], [1.21, 6.07, 10.34], [9.52, 6.24, 10.15], [4.4, 7.0, 3.87], [3.43, 0.8, 1.48], [6.72, 5.08, 2.04], [5.26, 5.19, 7.59], [0.04, 0.76, 2.91], [6.62, 5.73, 4.87], [10.72, 2.84, 10.35], [0.73, 0.06, 8.34], [10.48, 7.35, 4.54], [3.97, 8.42, 9.2], [5.79, 1.72, 5.97]], "Sn": [[0.51, 2.28, 1.42], [4.85, 1.46, 9.7], [8.85, 2.28, 9.7], [2.69, 7.63, 2.73], [8.57, 6.85, 5.39], [6.21, 6.7, 3.03], [7.3, 1.19, 7.18], [10.39, 9.95, 7.08], [8.1, 5.43, 0.62], [4.68, 0.1, 2.91], [9.76, 3.95, 6.35], [7.52, 9.83, 4.93], [4.84, 6.1, 5.87], [1.11, 6.81, 5.94], [3.74, 2.74, 1.71], [2.64, 5.35, 0.58], [5.41, 9.29, 8.07]]}}, "density": {"method": "The volume that VASP's r²SCAN+rVV10 gave after the learned potential's quench.", "known_error": "It was 4% from the measured density (root mean square) in 45 oxide glasses and dense films.", "g_per_cm3": 6.76}, "thermal_conductivity": {"method": "Calculated by the harmonic theory of Allen and Feldman, in r²SCAN+rVV10 without spin, by our plane-wave PAW DFT code. That relaxed the cell's atoms again at its volume, to 0.003 eV/Å, and found its force constants by perturbation theory, at 500 eV and Γ. They were interpolated to 4×4×4 wavevectors, with the long-ranged forces of the Born charges. A mode's diffusivity sums its couplings to the others by the heat flux, and we gave that sum's delta function a Gaussian's standard deviation of 1 meV, which is four spacings of the lower half of the modes. The modes have Bose–Einstein statistics, and the structure is frozen at every temperature. Anharmonicity, the long free paths of sound waves, any electrons' heat and a film's interfaces are left out.", "known_error": "It usually reads low, and it failed its check on films. For about 55 bulk oxide glasses at room temperature, it gave a median 0.8 of the measured value, and 0.65 to 1.1 for eight in ten. About a quarter of those were measured as diffusivities, which we multiplied by our own heat capacities. For 19 oxide and nitride films the median was 0.8 too, but that range was 0.5 to 1.6, and it predicted the changes between one laboratory's films no better than assuming none. In–Zn and In–Ga–Zn oxides read 0.45 to 0.75, and no oxide of Hf or Zr could be checked. Other temperatures are nearly unchecked, and the cold values can be much lower still, as Si₃N₄'s was at 100 K.", "cautions": ["Some of these results are doubtful; see the notes after them."], "at_300_k_w_per_m_k": 0.808, "along_x_y_and_z_at_300_k_w_per_m_k": [0.814, 0.803, 0.806], "by_temperature_w_per_m_k": {"100 K": 0.46, "150 K": 0.599, "200 K": 0.695, "250 K": 0.761, "300 K": 0.808, "400 K": 0.864, "500 K": 0.895, "600 K": 0.913}, "notes_on_the_results": {"cautions": ["In this cell, some interpolated modes away from Γ are imaginary, and are left out."]}}, "dielectric_response": {"method": "Perturbation theory in r²SCAN+rVV10 by our DFT code, on a shifted 2×2×2 mesh, with the ions' part from the harmonic modes at Γ. One soft mode can dominate that part in a cell.", "known_error": "These weren't themselves checked against measurements. In 356 oxide cells both constants were a median 2% above those of a method in VASP, whose static constant erred by about 25% against measured oxides. That one was 1.6 to 1.8 times too high for five of nine films with much La or Zr, and only 0.4 to 0.6 of the four highest measured constants, those of Nb₂O₅, SrTa₂O₆, LaLuO₃ and a bismuth borate.", "electronic_dielectric_constant": 4.36, "static_dielectric_constant": 18.5, "mean_born_charges_e": {"In": 3.35, "O": -2.12, "Sn": 4.03}}, "notes_on_the_results": {"remarks": ["1 of the 6 melts showed Bragg peaks at first, and ended amorphous only when cooled again, faster."]}, "run_times": ["r²SCAN+rVV10 relaxation, perturbation theory with a field and Allen–Feldman sums in our DFT code (101 atoms): 752 s on 16 vCPUs (AMD EPYC)."]}